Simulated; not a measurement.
{"formula": "Pd2Pt3Al3", "space_group": "Immm", "property": "orbital make-up of the electronic states", "method": {"name": "r²SCAN, with Löwdin's projections of the states", "program": "our DFT code", "known_error": "In our tests on 61 crystals, our DFT code and VASP agreed within 0.05 eV on a centre and 1 point on a share nine times in ten, but another choice of orbitals often changes a share by 10 to 60% of itself, and typically moves a centre by 0.1 eV, or by 0.3 for an early metal's d and 0.7 for a metal's p."}, "notes": ["Our DFT code projects the states on free atoms' orbitals, made orthogonal by Löwdin's method, and our own script averages over energy, so counts and shares are approximate.", "A shell's centre is the mean energy of the middle 80% of its filled states, over all its element's atoms, and its marks are the means around their 10% and 90% points. Its count includes its share of the bonds, so a formally empty shell has one too.", "Energies are from the Fermi level, and states are counted down to −12 eV, or −17 for Al 3p. A shell may have gaps between its marks, so its centre is a mean and needn't be a level. Weight in a distant band can pull a mark far out, and the centre too.", "Densities of states are of both spins, and are converged to about 5%, except beside narrow peaks and in dips. Those at the Fermi level are averaged over about 0.1 eV, so beside a steep edge they take in its tail.", "The rest of the states lies in shells that aren't named, such as most elements' outer s, or in no orbital, as between the atoms. Most metals' empty p shells aren't projected on, so their neighbours' counts and shares take in part of that weight.", "These states are calculated without spin–orbit coupling, which would split Pt 5d."], "structure": {"cell": {"a": 3.338, "b": 4.189, "c": 16.593}, "sites": [["Pd", "4i", 0, 0, 0.2395], ["Pt", "2a", 0, 0, 0], ["Pt", "4j", 0.5, 0, 0.3835], ["Al", "2c", 0.5, 0.5, 0], ["Al", "4j", 0.5, 0, 0.1304]], "relaxed_in": "r²SCAN", "starting_structure": "a calculated one from the Alexandria database"}, "values": {"filled_shells": {"Pd 4d": {"electrons_per_atom": 9.3, "centre_eV": -2.99, "lower_mark_eV": -5.1, "upper_mark_eV": -1.1}, "Pt 5d": {"electrons_per_atom": 9.1, "centre_eV": -3.91, "lower_mark_eV": -6.2, "upper_mark_eV": -1.7}, "Al 3p": {"electrons_per_atom": 2.1, "centre_eV": -4.74, "lower_mark_eV": -8.4, "upper_mark_eV": -1.0}}, "states_at_the_fermi_level_per_eV_per_atom": 0.33, "mean_states_per_eV_per_atom_in_ranges_from_the_fermi_level": {"−1.5 to 0 eV": 0.55, "−0.3 to 0 eV": 0.4, "0 to 0.3 eV": 0.27, "0 to 1.5 eV": 0.27}, "shares_at_the_fermi_level_percent": {"Pd 4d": 33, "Al 3p": 25, "Pt 5d": 24, "the rest": 18}, "states_at_the_fermi_level_per_eV_per_atom_of_its_element": {"Pd 4d": 0.43, "Pt 5d": 0.21, "Al 3p": 0.22}}, "ground_state": {"method": "r²SCAN", "program": "our DFT code", "energy_above_hull_meV_per_atom": 80, "magnetic_order": "none"}, "notes_on_the_results": {"notes": ["Within 1.5 eV of the Fermi level the density of states, per eV and atom and averaged over about 0.1 eV, is highest (1.35) at the lower end of that range. Within 1.5 eV of the Fermi level it is lowest (0.22) at +0.75 eV."]}, "run_times": {"this_property": ["Our DFT code, r²SCAN single point with density of states (8 atoms, 11×11×11 k-mesh, 20×20×20 k-mesh for the density of states): 40 s on 16 vCPUs (AMD EPYC)."]}}